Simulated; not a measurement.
{"material": "amorphous SiO₂/largely crystalline HfO₂ with an oxide layer of 75% Al and 25% B", "family": "dipole layers between amorphous silica and largely crystalline hafnia", "design": {"dopant": "Al", "codopant": "B", "share": 25}, "added_cations_1e14_per_cm2": {"Al": 5.44, "B": 1.81}, "method": "Learned potentials made this structure. NEP89 quenched the two films, and PET-MAD relaxed them, and then, with every mass set to 25 u, melted the middle of the stack at 5000 K, held it at 3200 K for 4.5 ps, cooled it to 1400 K in 9 ps and then to 100 K, and relaxed it. r²SCAN at 500 eV (PAW, Γ point, dipole correction) then relaxed it for up to 12 steps, towards 0.12 eV/Å. Atoms tagged 0 stayed where the potentials put them, and those tagged 2 moved as one body. The undoped stacks' and crystalline oxides' values were calculated beforehand in the DFT code, with the same PAW files. A threshold shift is the vacuum step of a blank, which is the same stack with a layer of HfO₂, less this stack's.", "check_against_measurements": "This method missed its check: for six elements, differences between mean shifts were 0.32 V off, where 0.25 was allowed and predicting no change gives 0.44. That supports a large change's direction, and not its size. The other quantities are unchecked. Measured with Al alone, in other stacks: +40 mV for each 10¹⁴/cm² (Suarez-Segovia et al., IEEE Electron Device Letters), and +0.12 V for 0.56 nm of its oxide (Zheng et al., IEEE Transactions on Electron Devices, 2022). No measured shift was compared for B.", "limits": "There is no silicon channel, gate metal or fixed charge, and the layer was put at the interface by hand. The potentials have no explicit long-range electrostatics. PET-MAD's energies favour large dipoles more than r²SCAN's do, so it probably exaggerates differences between layers. The slab's free faces can set its gap. The melt's height is fixed by an assumed volume for each oxide, which the added thickness mostly repeats.", "note": "This is one small glass. Its step scatters from glass to glass by 0.6 to 1.2 V, depending on the layer, so only the mean of many is a prediction. A state's shares are as the DFT code divides it among the atoms, and another division would give other shares.", "zero_of_the_shifts": "The blank only adds HfO₂ to HfO₂, which should shift nothing, yet its vacuum step lies 0.26 ± 0.05 V from that of the stack with no layer, for an unknown cause. So the zero of these shifts is unsure by about that much, and those from the blank were mostly more negative than the measured ones.", "threshold_shift_of_all_cells_V": {"mean": 0.13, "standard_error": 0.077, "cells": 128, "mean_from_the_stack_with_no_layer": 0.394}, "r2SCAN": {"vacuum_step_hafnia_less_silica_eV": -1.894, "slab_gap_eV": 4.366, "highest_filled_state_shares": {"O": 0.95, "Si": 0.01, "Hf": 0.04, "Al": 0.0, "B": 0.01}, "lowest_empty_state_shares": {"O": 0.39, "Si": 0.0, "Hf": 0.61, "Al": 0.0, "B": 0.0}, "threshold_shift_V": 0.204, "largest_force_left_eV_per_angstrom": 0.108, "dopants": {"Al": {"effective_coordination_number": 3.87, "oxygen_bond_angstrom": 1.757, "share_of_its_oxygens_on_Si": 0.32, "share_of_its_oxygens_on_Hf": 0.58}, "B": {"effective_coordination_number": 2.92, "oxygen_bond_angstrom": 1.367, "share_of_its_oxygens_on_Si": 0.17, "share_of_its_oxygens_on_Hf": 0.5}}, "Si_O_Si_bridges": 43, "oxygens_on_one_Si": 10, "O_O_bonds": 0}, "structure_from_the_learned_potentials": {"cell_angstrom": [10.5, 10.5, 28.0], "elements": "O O O O O O O O O Si O O Si Si O Si Si Si O O O O O O O Si O O O O O Si O O O O O O O O O O Si Si Si O Si O O O Si O O O Si Si O O Si Si Si O Si O Si Si O O Si O Si Si O Hf O O O O O O O Hf Hf O O O Hf Hf O Hf O O O Hf Hf O Hf O O O Hf O O O O O O Hf O O O O Hf O O Hf O Hf Hf O O O O Hf O Hf O O O O O Hf O Hf Hf O Hf Hf O Hf O Hf O O Al O Al O Al O O O O O Al O Al O O Al B O B O", "tags": "10010001001010111010110111011000110111100011001000000010111011111011000022212112122111212112221111111212121121222111112212211211122222122122212211111111111111111111", "positions_angstrom": [[0.551, 1.09, 9.911], [7.977, 2.748, 6.749], [0.426, 9.484, 7.331], [3.589, 9.596, 12.661], [2.584, 2.646, 5.622], [4.185, 0.449, 6.083], [9.515, 9.741, 5.145], [1.6, 5.795, 9.762], [2.039, 4.202, 7.648], [7.746, 1.691, 7.945], [2.506, 7.676, 11.291], [6.371, 1.012, 7.488], [2.08, 0.988, 9.371], [0.568, 9.525, 5.705], [5.475, 7.18, 13.086], [5.305, 5.039, 9.578], [1.315, 6.562, 11.187], [9.56, 9.828, 8.119], [7.02, 10.263, 10.022], [1.297, 8.131, 5.208], [7.372, 5.519, 12.556], [4.854, 0.977, 9.85], [8.597, 4.931, 5.508], [4.209, 9.183, 15.458], [7.57, 2.21, 9.473], [2.489, 2.149, 13.135], [0.085, 3.268, 6.12], [7.036, 3.438, 14.185], [5.728, 6.198, 10.643], [8.351, 9.051, 7.364], [9.152, 0.88, 7.949], [5.559, 10.349, 6.741], [2.751, 2.345, 9.946], [8.624, 6.319, 9.855], [2.138, 6.81, 7.383], [2.584, 10.109, 10.1], [9.456, 9.034, 9.577], [6.592, 1.638, 11.955], [10.407, 7.386, 11.289], [9.245, 4.48, 8.092], [2.243, 1.184, 7.774], [7.773, 6.522, 7.459], [8.143, 4.49, 13.485], [6.577, 6.764, 11.91], [9.147, 3.828, 6.583], [1.614, 5.299, 5.325], [4.212, 2.259, 10.622], [8.038, 7.598, 5.122], [1.598, 0.23, 5.372], [6.657, 4.666, 8.718], [1.607, 3.85, 6.13], [4.051, 5.562, 8.641], [10.165, 6.702, 6.488], [6.602, 9.758, 5.601], [7.534, 1.18, 10.741], [1.216, 6.734, 6.048], [1.012, 2.267, 12.345], [7.696, 7.912, 11.512], [5.481, 9.973, 9.524], [2.69, 1.112, 6.204], [9.036, 7.748, 10.525], [1.252, 5.483, 12.382], [0.103, 1.057, 11.47], [4.788, 8.873, 10.482], [3.314, 9.066, 11.168], [8.066, 5.465, 8.639], [4.924, 3.682, 10.401], [9.011, 1.112, 11.401], [8.619, 6.443, 6.086], [5.19, 9.317, 7.973], [2.451, 5.576, 8.396], [8.099, 9.102, 5.752], [5.573, 3.997, 21.061], [4.103, 7.497, 22.448], [2.808, 2.25, 22.823], [4.669, 3.438, 15.969], [5.25, 9.247, 22.874], [5.93, 5.79, 14.98], [9.022, 1.098, 16.61], [8.103, 3.998, 20.871], [9.252, 3.7, 12.663], [6.69, 5.747, 21.352], [1.439, 2.25, 21.348], [1.608, 2.253, 19.201], [7.524, 5.797, 19.033], [6.982, 9.295, 19.204], [1.44, 9.249, 21.346], [0.314, 9.029, 16.758], [0.001, 2.247, 22.875], [2.499, 0.483, 18.721], [8.164, 0.86, 14.349], [2.809, 9.252, 22.821], [2.807, 5.753, 22.822], [4.103, 0.497, 22.451], [8.178, 3.894, 18.682], [9.409, 9.383, 18.228], [2.669, 4.037, 18.765], [5.361, 0.989, 14.46], [2.04, 7.897, 16.917], [2.03, 3.37, 16.948], [5.489, 9.328, 17.171], [2.853, 7.499, 20.864], [1.737, 9.154, 19.185], [5.248, 5.746, 22.873], [1.146, 0.424, 17.214], [8.058, 5.75, 22.827], [9.713, 7.199, 16.95], [5.452, 2.198, 17.541], [0.323, 4.0, 21.062], [9.408, 2.202, 18.778], [0.324, 7.499, 21.06], [0.002, 9.249, 22.874], [9.354, 7.498, 22.454], [0.527, 10.26, 12.3], [9.738, 4.345, 17.391], [2.98, 4.672, 15.724], [6.643, 0.51, 17.264], [0.165, 2.381, 17.04], [4.102, 3.996, 22.452], [8.103, 0.499, 20.869], [4.14, 0.542, 17.66], [8.06, 2.251, 22.828], [8.105, 7.498, 20.869], [0.422, 4.162, 13.669], [1.627, 5.74, 19.302], [6.691, 2.249, 21.353], [4.306, 2.996, 18.854], [6.869, 2.247, 19.177], [2.407, 0.826, 14.136], [2.853, 0.499, 20.865], [5.575, 0.499, 21.061], [9.356, 0.497, 22.452], [0.324, 0.499, 21.057], [1.438, 5.75, 21.348], [2.787, 7.35, 18.704], [5.25, 2.248, 22.878], [6.691, 9.248, 21.351], [8.191, 0.538, 18.601], [5.577, 7.498, 21.06], [9.353, 3.998, 22.455], [8.059, 9.251, 22.826], [8.081, 7.692, 18.448], [2.851, 3.999, 20.867], [0.0, 5.749, 22.876], [2.896, 7.988, 15.336], [1.075, 5.403, 15.359], [4.087, 10.412, 14.108], [1.449, 8.701, 14.732], [0.961, 10.143, 13.937], [4.443, 8.315, 18.456], [3.417, 5.578, 17.52], [6.906, 7.98, 16.93], [3.802, 2.023, 12.207], [0.088, 2.737, 15.128], [6.201, 4.211, 15.572], [6.96, 3.678, 17.053], [6.76, 1.636, 13.693], [2.51, 3.531, 13.981], [3.727, 6.546, 14.696], [9.989, 5.624, 16.17], [5.093, 6.527, 14.231], [10.058, 10.156, 15.107], [9.011, 0.602, 15.317], [9.072, 5.19, 14.67]]}, "structure_after_r2SCAN": {"cell_angstrom": [10.5, 10.5, 28.0], "elements": "O O O O O O O O O Si O O Si Si O Si Si Si O O O O O O O Si O O O O O Si O O O O O O O O O O Si Si Si O Si O O O Si O O O Si Si O O Si Si Si O Si O Si Si O O Si O Si Si O Hf O O O O O O O Hf Hf O O O Hf Hf O Hf O O O Hf Hf O Hf O O O Hf O O O O O O Hf O O O O Hf O O Hf O Hf Hf O O O O Hf O Hf O O O O O Hf O Hf Hf O Hf Hf O Hf O Hf O O Al O Al O Al O O O O O Al O Al O O Al B O B O", "tags": "10010001001010111010110111011000110111100011001000000010111011111011000022212112122111212112221111111212121121222111112212211211122222122122212211111111111111111111", "positions_angstrom": [[0.542, 1.11, 9.835], [7.977, 2.748, 6.749], [0.426, 9.484, 7.331], [3.578, 9.616, 12.602], [2.584, 2.646, 5.622], [4.185, 0.449, 6.083], [9.515, 9.741, 5.145], [1.578, 5.798, 9.734], [2.039, 4.202, 7.648], [7.746, 1.691, 7.945], [2.528, 7.69, 11.222], [6.371, 1.012, 7.488], [2.084, 1.012, 9.353], [0.568, 9.525, 5.705], [5.506, 7.278, 12.973], [5.307, 5.053, 9.558], [1.332, 6.586, 11.142], [9.56, 9.828, 8.119], [7.035, 10.268, 9.971], [1.297, 8.131, 5.208], [7.352, 5.551, 12.438], [4.864, 0.997, 9.776], [8.597, 4.931, 5.508], [4.281, 9.106, 15.225], [7.564, 2.237, 9.456], [2.49, 2.138, 13.02], [0.085, 3.268, 6.12], [7.05, 3.444, 13.993], [5.728, 6.256, 10.567], [8.351, 9.051, 7.364], [9.152, 0.88, 7.949], [5.559, 10.349, 6.741], [2.76, 2.368, 9.924], [8.641, 6.327, 9.843], [2.138, 6.81, 7.383], [2.588, 10.133, 10.071], [9.479, 9.048, 9.571], [6.559, 1.62, 11.881], [10.426, 7.401, 11.273], [9.245, 4.48, 8.092], [2.243, 1.184, 7.774], [7.773, 6.522, 7.459], [8.154, 4.501, 13.305], [6.59, 6.824, 11.814], [9.147, 3.828, 6.583], [1.614, 5.299, 5.325], [4.234, 2.268, 10.569], [8.038, 7.598, 5.122], [1.598, 0.23, 5.372], [6.657, 4.666, 8.718], [1.607, 3.85, 6.13], [4.051, 5.562, 8.641], [10.165, 6.702, 6.488], [6.602, 9.758, 5.601], [7.532, 1.18, 10.694], [1.216, 6.734, 6.048], [1.017, 2.258, 12.232], [7.72, 7.962, 11.46], [5.492, 9.988, 9.493], [2.69, 1.112, 6.204], [9.062, 7.76, 10.5], [1.303, 5.502, 12.318], [0.092, 1.058, 11.384], [4.808, 8.904, 10.468], [3.321, 9.084, 11.115], [8.066, 5.465, 8.639], [4.93, 3.707, 10.403], [9.004, 1.112, 11.347], [8.619, 6.443, 6.086], [5.19, 9.317, 7.973], [2.451, 5.576, 8.396], [8.099, 9.102, 5.752], [5.58, 3.992, 20.729], [4.111, 7.493, 22.116], [2.815, 2.246, 22.491], [4.644, 3.407, 15.727], [5.257, 9.243, 22.542], [5.865, 5.784, 14.809], [9.052, 1.131, 16.417], [8.11, 3.994, 20.539], [9.256, 3.743, 12.448], [6.697, 5.743, 21.02], [1.446, 2.246, 21.016], [1.541, 2.285, 18.884], [7.498, 5.789, 18.739], [6.979, 9.268, 18.871], [1.448, 9.245, 21.014], [0.432, 9.044, 16.624], [0.009, 2.243, 22.543], [2.621, 0.583, 18.406], [8.175, 0.836, 14.185], [2.816, 9.248, 22.489], [2.814, 5.749, 22.49], [4.111, 0.493, 22.119], [8.155, 3.885, 18.379], [9.457, 9.396, 18.022], [2.742, 4.006, 18.464], [5.373, 1.031, 14.433], [2.101, 7.8, 16.646], [2.025, 3.417, 16.681], [5.595, 9.228, 16.913], [2.861, 7.495, 20.532], [1.821, 9.188, 18.808], [5.256, 5.742, 22.542], [1.224, 0.476, 16.948], [8.065, 5.746, 22.496], [9.794, 7.202, 16.778], [5.46, 2.062, 17.19], [0.33, 3.995, 20.73], [9.388, 2.221, 18.561], [0.332, 7.495, 20.729], [0.009, 9.244, 22.542], [9.362, 7.494, 22.122], [0.536, 10.262, 12.192], [9.737, 4.356, 17.158], [3.01, 4.698, 15.467], [6.706, 0.454, 16.952], [0.19, 2.397, 16.862], [4.11, 3.992, 22.12], [8.111, 0.494, 20.537], [4.203, 0.37, 17.273], [8.067, 2.246, 22.497], [8.112, 7.493, 20.538], [0.416, 4.151, 13.51], [1.659, 5.707, 18.973], [6.698, 2.245, 21.022], [4.129, 2.563, 18.539], [6.828, 2.218, 18.861], [2.413, 0.847, 14.049], [2.86, 0.495, 20.533], [5.583, 0.495, 20.73], [9.363, 0.493, 22.12], [0.332, 0.494, 20.726], [1.446, 5.746, 21.016], [2.871, 7.307, 18.407], [5.257, 2.243, 22.546], [6.699, 9.244, 21.019], [8.219, 0.534, 18.322], [5.585, 7.493, 20.728], [9.361, 3.994, 22.123], [8.066, 9.247, 22.494], [8.15, 7.665, 18.156], [2.858, 3.995, 20.535], [0.008, 5.745, 22.544], [2.921, 7.988, 15.072], [1.095, 5.413, 15.166], [4.107, 10.446, 14.019], [1.465, 8.731, 14.568], [0.963, 10.176, 13.825], [4.573, 8.139, 18.148], [3.568, 5.503, 17.308], [7.044, 7.931, 16.596], [3.83, 1.976, 12.144], [0.101, 2.708, 14.927], [6.163, 4.204, 15.348], [6.938, 3.628, 16.781], [6.767, 1.639, 13.601], [2.522, 3.547, 13.8], [3.698, 6.542, 14.429], [10.028, 5.644, 15.967], [5.076, 6.557, 14.049], [10.066, 10.137, 14.972], [9.035, 0.588, 15.147], [9.09, 5.193, 14.487]]}, "run_times": ["melt and quench of 2 cells with the learned potential PET-MAD, 64 runs (164 atoms): 2,180 to 7,327 s each on 4 vCPUs (AMD EPYC, Intel Xeon).", "r²SCAN relaxation, 128 runs (164 atoms): 112 to 1,046 s each on 16 vCPUs (AMD EPYC, Intel Xeon).", "HSE06 single point, 4 runs (164 atoms): 366 to 703 s each on 16 vCPUs (AMD EPYC)."]}